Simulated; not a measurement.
{"formula": "Rb4Ce3MnS8", "space_group": "R-3m", "property": "relaxed structure and formation energy", "method": {"name": "r²SCAN+rVV10", "program": "dft", "known_error": "On compounds with a large volume per atom in our tests, it missed measured formation enthalpies by 0.06 eV per atom and volumes by 1.7% on average. Its competing phases and elements may have used any of our builds. Put on one zero, their energies agreed within 0.13 meV per atom in nine of ten, but about one magnetic run in fifty ended in another state."}, "notes": ["A learned potential took the relaxation's first steps, and DFT finished it. No distortion of lower symmetry was looked for, except any that an order of spins or orbitals brings, so the crystal may be unstable against one.", "The hull is built from a list of measured and predicted phases of these elements, in the same method. Most of those were relaxed by a learned potential and then loosely by DFT, which in a few left the potential's cell as it was.", "In our tests the cohesive energies of 22 transition metals missed by 0.4 eV per atom on average, and a compound carries its elements' errors in proportion.", "The states at the Fermi level are averaged over about 0.1 eV.", "A label such as Rb1 counts that element's sites, in the structure's order.", "Our list of phases has no other structure of this formula, so none was compared.", "r²SCAN leaves the 4f electron of trivalent Ce at the Fermi level, which can make an insulator a metal. A partly filled 4f shell has several states in r²SCAN, and a calculation can end in one that is up to 0.1 eV per atom above the lowest.", "Without a U, r²SCAN+rVV10 can turn an insulating sulfide or selenide with moments into a metal, as r²SCAN did GaV₄S₈ in our tests, though most such metals had no gap in HSE06 either.", "r²SCAN+rVV10 can give a metal moments that are too large, or that the real one lacks, and can choose the wrong order.", "The moment on Ce is the spin alone, without the orbital moment, which opposes the spin and is usually larger."], "caution": "Some of these results are doubtful; see the notes after them.", "values": {"formation_energy_eV_per_atom": -1.863, "energy_above_hull_meV_per_atom": 34, "cohesive_energy_eV_per_atom": 4.64, "band_gap_eV": 0.0, "states_at_fermi_level_per_eV_per_atom": 0.93, "unenhanced_sommerfeld_coefficient_mJ_per_K2_per_mol_of_atoms": 2.19, "density_g_per_cm3": 4.01, "volume_Å3_per_atom": 27.79, "magnetic_order": "ferrimagnetic", "kind_of_order_is_decided_in_this_method": false, "net_moment_μB_per_formula_unit": 5.66, "dimensions_of_bonding": 3, "is_polar": false, "nearest_neighbours_Å": {"Mn–S": 2.74, "Ce–S": 2.81, "Rb–S": 3.29}, "neighbours": {"Rb1": "6 S at 3.37 Å [RbS₆ octahedron, angles 77 to 103°]", "Rb2": "6 S (2 at 3.29 and 4 at 3.31 Å) [RbS₆ octahedron, angles 75 to 105°]", "Ce": "6 S (4 at 2.81 and 2 at 2.82 Å) [CeS₆ octahedron, angles 83 to 97°]", "Mn": "6 S at 2.74 Å [MnS₆ octahedron, angles 86 to 94°]", "S1": "3 Ce at 2.82 Å and 3 Rb at 3.29 Å", "S2": "1 Mn at 2.74 Å, 2 Ce at 2.81 Å and 3 Rb (2 at 3.31 and 1 at 3.37 Å)"}, "lowest_mixture_of_other_formulas": [{"formula": "RbCeS2", "space_group": "R-3m", "share_of_atoms": 0.583, "formation_energy_eV_per_atom": -2.128, "structure_is_from": "the Materials Project"}, {"formula": "Rb2Mn3S4", "space_group": "Ibam", "share_of_atoms": 0.188, "formation_energy_eV_per_atom": -1.315, "structure_is_from": "the Materials Project"}, {"formula": "Rb2CeS3", "space_group": "C2/m", "share_of_atoms": 0.167, "formation_energy_eV_per_atom": -1.811, "structure_is_from": "Alexandria"}, {"formula": "RbCe2S6", "space_group": "Immm", "share_of_atoms": 0.062, "formation_energy_eV_per_atom": -1.725, "structure_is_by_analogy": true}], "energy_above_that_mixture_meV_per_atom": 34}, "structure": {"cell": {"a": 8.226, "c": 22.769}, "sites": [["Rb", "3a", 0, 0, 0], ["Rb", "9e", 0.5, 0, 0], ["Ce", "9d", 0.5, 0, 0.5], ["Mn", "3b", 0, 0, 0.5], ["S", "6c", 0, 0, 0.2335], ["S", "18h", 0.1628, 0.8372, 0.564]], "relaxed_in": "r²SCAN+rVV10", "before_relaxation": {"source": "a calculated one from the Alexandria database", "space_group": "R-3m", "cell": {"a": 8.289, "c": 22.926}, "sites": [["Rb", "3a", 0, 0, 0], ["Rb", "9e", 0.5, 0, 0], ["Ce", "9d", 0.5, 0, 0.5], ["Mn", "3b", 0, 0, 0.5], ["S", "6c", 0, 0, 0.2326], ["S", "18h", 0.1626, 0.8374, 0.563]]}}, "notes_on_the_results": {"notes": ["Through its 6 S, Ce shares edges with 4 Ce and 2 Mn. Through its 6 S, Mn shares edges with 6 Ce. That count leaves out Rb.", "The formation energy is relative to bcc Rb, fcc Ce, antiferromagnetic δ-Mn (lower in r²SCAN+rVV10 than its usual form) and orthorhombic S₈.", "The magnetic order is undecided, since the lowest states are too close to rank with confidence.", "Any gap is under 0.05 eV. Its Fermi level lies less than 0.1 eV above a gap of about 0.5 eV, with 2 electrons between them for every 16 atoms, and less than 0.1 eV below a gap of about 0.8 eV, with 1 hole between them for every 16 atoms."]}, "run_times": {"relaxation_and_ground_state": ["The learned potential PET-OMat, first guess at the structure, which DFT may not use (16 atoms): 8 s on 4 vCPUs (Intel Xeon).", "r²SCAN+rVV10 single point, 2 runs (16 atoms, spin-polarised): 1.9 min (3×3×3 k-mesh, light settings) and 2.1 min (25 k-points) on 4 vCPUs (Intel Xeon).", "r²SCAN+rVV10 single point, 7 runs (spin-polarised): from 40 s (16 atoms, 108 k-points, light settings) to 3.4 min (16 atoms, 448 k-points) on 16 vCPUs (Intel Xeon), summing to 11 min.", "r²SCAN+rVV10 relaxation, 2 runs (16 atoms, spin-polarised): 5.0 min (108 k-points, 5 steps) and 19 min (8×8×8 k-mesh, 2 steps) on 16 vCPUs (Intel Xeon).", "r²SCAN+rVV10 relaxation (16 atoms, 96 k-points, spin-polarised, 10 steps): 23 min on 32 vCPUs (Intel Xeon).", "r²SCAN+rVV10 single point, 8 runs (spin-polarised): from 9 s (16 atoms, 3×3×3 k-mesh, light settings) to 8.7 min (32 atoms, 224 k-points) on 16 vCPUs (Intel Xeon), summing to 14 min.", "r²SCAN+rVV10 relaxation, with its SCF unconverged (16 atoms, 96 k-points, spin-polarised): 6.1 min on 16 vCPUs (Intel Xeon).", "r²SCAN+rVV10 relaxation, 2 runs (spin-polarised): 3.4 min (16 atoms, 448 k-points, 4 steps) and 6.8 min (32 atoms, 224 k-points, 5 steps) on 16 vCPUs (Intel Xeon).", "r²SCAN+rVV10 single point with band energies, 2 runs (16 atoms, 448 k-points, spin-polarised): 2.7 min (bands at 45 k-points) and 3.8 min (bands at 149 k-points) on 16 vCPUs (Intel Xeon).", "Together these used 32 vCPU-hours."]}}